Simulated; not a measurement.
{"formula": "PtGa2", "space_group": "Fm-3m", "property": "shifts of the vibrations at Γ with pressure", "method": {"name": "harmonic modes at Γ, from force constants by perturbation theory in r²SCAN, in cells with 2% less and more volume, with the shape and atoms relaxed", "program": "The DFT code, with our own scripts for the modes and their slopes", "known_error": "In our only test on a metal, Sb, the slope was nearly twice the measured one, while in 14 insulators without moments, half of 62 measured slopes, all under 10 cm⁻¹ per GPa, were met within 0.4."}, "notes": ["A Grüneisen parameter is −d ln ν/d ln V, and a slope is that times the frequency over the bulk modulus, both at zero pressure and 0 K.", "In our tests, two codes' Grüneisen parameters differed by up to 0.15 for lines above 170 cm⁻¹, and mostly by up to 0.4 for those from 90 to 150, and none under 90 was compared. For a line near 90 cm⁻¹ that pressure softens fast, they were −5.9 and −4.4.", "In our tests on 20 non-magnetic metals in r²SCAN, 1.5 times the k-points along each axis changed the highest line's Grüneisen parameter by 3% or less in 18, and by 10 and 14% in the other two.", "The k-points can move a metal's low modes far: in our tests a denser mesh raised one by half in one metal, and made a large imaginary one real in another.", "The values leave out spin–orbit coupling."], "caution": "Some of these results are doubtful; see the notes after them.", "values": {"highest_mode_slope_cm-1_per_GPa": 2.4, "highest_mode_gruneisen_parameter": 2.0, "least_gruneisen_parameter_of_modes_from_50_cm-1": 2.0, "modes": [{"frequency_cm-1": 164, "symmetry": "T1u", "allowed_in": "infrared", "gruneisen_parameter": 2.7, "slope_cm-1_per_GPa": 3.3, "kinetic_energy_and_motion": "Ga 58%, Pt 42%"}, {"frequency_cm-1": 166, "symmetry": "T2g", "allowed_in": "Raman", "gruneisen_parameter": 2.0, "slope_cm-1_per_GPa": 2.4, "kinetic_energy_and_motion": "Ga 100%"}], "bulk_modulus_GPa": 135}, "structure": {"cell": {"a": 5.935}, "sites": [["Pt", "4a", 0, 0, 0], ["Ga", "8c", 0.25, 0.25, 0.25]], "relaxed_in": "r²SCAN", "starting_structure": "a measured one from the Crystallography Open Database"}, "ground_state": {"method": "r²SCAN", "program": "dft", "energy_above_hull_meV_per_atom": 0, "magnetic_order": "none"}, "notes_on_the_results": {"notes": ["If it's really a metal, free electrons largely hide the infrared lines.", "A separate calculation of its harmonic spectrum, by frozen waves, found no imaginary mode at its own wavevectors."]}, "run_times": {"this_property": ["r²SCAN relaxation in a fixed cell, 3 runs (3 atoms, 16×16×16 k-mesh, 1 step): 8 s each on 4 vCPUs (AMD EPYC), summing to 24 s.", "r²SCAN DFPT Γ-point phonons with their ground state, 3 runs (3 atoms, 16×16×16 k-mesh): 59 to 66 s each on 16 vCPUs (AMD EPYC), summing to 3.1 min.", "Together these used 52 vCPU-minutes."]}}